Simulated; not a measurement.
{"material": "an amorphous solid of 5.0% Ga, 20.0% Ge, 75.0% Se by atoms", "nominal_atomic_percent": {"Ga": 5.0, "Ge": 20.0, "Se": 75.0}, "how_its_cells_were_made": "A learned potential (a NEP) cooled 6 melts of about 100 atoms (starting temperature 1200 K) at 0.7 K/ps, under 0.3 GPa, and another, PET-MAD, annealed them. VASP, in r²SCAN+rVV10 without spin, then relaxed each glass's atoms and volume at 0 K. The melts were cooled under a load, which was chosen to bring six trial glasses near their measured densities. So fast a quench leaves more disorder than a real glass has, and the composition may really crystallise or unmix.", "cell": "Number 6 of 6. One cell's values scatter about the glass's.", "atoms_in_the_cell": {"Ga": 6, "Ge": 20, "Se": 76}, "structure": {"method": "A learned potential's quench, last relaxed in r²SCAN+rVV10 by our DFT code.", "cubic_cell_side_angstrom": 14.471, "positions_angstrom": {"Ga": [[13.78, 9.79, 9.24], [8.18, 5.79, 1.19], [0.22, 3.25, 1.32], [0.17, 0.44, 14.17], [13.85, 0.14, 3.15], [3.88, 10.5, 14.11]], "Ge": [[1.95, 12.5, 1.74], [1.24, 2.77, 12.25], [11.96, 9.27, 6.32], [14.09, 4.94, 8.26], [11.4, 7.46, 0.47], [4.8, 6.17, 2.92], [8.56, 1.66, 10.79], [8.3, 2.24, 2.09], [12.39, 12.63, 10.4], [5.95, 10.33, 6.8], [12.87, 11.37, 4.37], [3.81, 7.43, 13.97], [8.12, 13.65, 3.63], [0.19, 3.06, 5.18], [12.69, 9.9, 12.59], [5.57, 13.03, 12.3], [11.63, 3.58, 9.45], [6.7, 11.49, 9.52], [5.5, 9.58, 3.88], [2.4, 5.27, 10.82]], "Se": [[5.46, 0.78, 13.17], [0.22, 9.41, 11.42], [4.75, 1.78, 7.13], [0.7, 11.42, 4.96], [3.69, 11.7, 12.02], [6.08, 13.69, 10.06], [13.85, 8.31, 7.37], [11.7, 11.66, 6.42], [0.49, 5.03, 12.18], [10.57, 3.0, 7.41], [6.62, 8.41, 5.61], [10.41, 3.06, 11.45], [12.34, 12.82, 2.64], [4.02, 6.82, 11.61], [1.77, 14.45, 3.01], [3.77, 8.3, 2.97], [3.67, 14.13, 7.68], [3.88, 4.92, 4.84], [13.01, 1.51, 1.24], [11.97, 12.22, 12.69], [8.41, 5.8, 10.29], [12.27, 9.09, 3.97], [7.77, 10.41, 11.38], [3.09, 2.97, 10.78], [8.77, 2.48, 4.46], [0.62, 12.61, 14.25], [0.73, 11.54, 8.28], [4.85, 10.16, 8.88], [3.92, 5.38, 0.82], [9.19, 14.09, 9.71], [5.92, 2.54, 1.81], [11.48, 0.03, 9.28], [14.08, 5.45, 0.52], [12.28, 5.84, 2.0], [1.73, 6.01, 8.64], [7.88, 11.58, 7.47], [13.83, 2.71, 9.04], [8.62, 11.33, 3.84], [7.61, 12.04, 13.06], [1.53, 0.23, 6.89], [1.53, 3.47, 3.29], [5.15, 5.91, 8.37], [14.0, 1.19, 11.98], [11.51, 10.64, 9.48], [7.1, 5.93, 3.32], [13.9, 5.17, 5.89], [5.81, 13.99, 4.17], [5.68, 8.85, 14.09], [4.24, 12.19, 1.32], [4.49, 11.28, 5.2], [7.71, 1.4, 13.04], [6.85, 5.34, 13.64], [7.0, 1.26, 7.49], [8.26, 6.74, 12.45], [1.89, 2.55, 6.86], [2.01, 2.13, 14.45], [9.64, 3.85, 1.02], [8.73, 14.46, 1.48], [13.16, 1.27, 5.18], [11.51, 6.48, 12.76], [9.83, 6.42, 5.78], [9.03, 4.76, 7.23], [9.88, 8.39, 7.07], [1.25, 10.49, 2.88], [9.59, 0.38, 5.08], [7.01, 7.2, 8.96], [5.31, 1.84, 3.94], [0.23, 13.18, 9.87], [9.24, 7.95, 1.14], [12.18, 5.89, 9.3], [12.79, 9.4, 0.44], [7.11, 2.81, 9.29], [11.05, 8.49, 11.54], [5.68, 4.69, 6.35], [2.03, 8.92, 14.33], [7.09, 10.42, 2.29]]}}, "density": {"method": "The volume that VASP's r²SCAN+rVV10 gave after the learned potential's quench.", "known_error": "It was about 4% under the measured density in 32 chalcogenide glasses and films.", "g_per_cm3": 4.31}, "thermal_conductivity": {"method": "Calculated by the harmonic theory of Allen and Feldman, in r²SCAN+rVV10 without spin, by our plane-wave PAW DFT code. That relaxed the cell's atoms again at its volume, to 0.003 eV/Å, and found its force constants by perturbation theory, at 420 eV and Γ. They were interpolated to 4×4×4 wavevectors. The long-ranged forces of the Born charges are left out in this cell, where the filled and empty levels at that k-point, which may be a defect's, lie within 0.5 eV, and the levels there are smeared by 0.05 eV. A mode's diffusivity sums its couplings to the others by the heat flux, and we gave that sum's delta function a Gaussian's standard deviation of 0.38 meV, which is four spacings of the lower half of the modes. The modes have Bose–Einstein statistics, and the structure is frozen at every temperature. Anharmonicity, the long free paths of sound waves, any electrons' heat and a film's interfaces are left out.", "known_error": "It usually reads low, and it failed its check on changes. For about 35 chalcogenide glasses and films at room temperature, it gave a median of about 0.75 of the measured value, and 0.6 to 1.15 for eight in ten. Most bulk selenides read about 0.7, as did Ge₂Sb₂Te₅, the best-measured film, while one laboratory's films and two Te-rich glasses mostly read high. It followed the changes among bulk Ge–Ga–Se glasses, but among like tellurides it did worse than assuming none. Other temperatures are unchecked, and many such glasses soften or crystallise below 600 K.", "at_300_k_w_per_m_k": 0.145, "along_x_y_and_z_at_300_k_w_per_m_k": [0.105, 0.158, 0.172], "by_temperature_w_per_m_k": {"100 K": 0.13, "150 K": 0.138, "200 K": 0.142, "250 K": 0.144, "300 K": 0.145, "400 K": 0.146, "500 K": 0.146, "600 K": 0.147}}, "run_times": ["r²SCAN+rVV10 relaxation, perturbation theory and Allen–Feldman sums in our DFT code (102 atoms): 3,418 s on 16 vCPUs (AMD EPYC)."]}